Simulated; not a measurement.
{"formula": "Ti4NbFe", "space_group": "C2/m", "property": "plasma frequency and Fermi velocity", "method": {"name": "r²SCAN", "program": "The DFT code and BoltzTraP2 26.3.1", "known_error": "In our tests on 28 metals, its plasma frequencies missed the measured ones by 13% in the median and were mostly too high, most of all in the magnets Fe and FeSn, at 1.7 and 2.6 times the measured."}, "notes": ["BoltzTraP2 interpolated the bands from 1598 irreducible k-points. The sums over the Fermi surface are at 300 K, without spin–orbit coupling. The plasma frequency is Drude's, unscreened. All electrons are taken to have one mean free path λ, which isn't calculated. Correlations that make electrons heavier are left out.", "These are the figures of the magnetic order that is given, and can change much with that order.", "The remaining notes are on the crystal's structure and ground state.", "r²SCAN puts the magnetic metals Cr, Fe and Co too low in energy beside many of their compounds, so one that has been made can seem unstable, most of all where that element is among its competing phases.", "r²SCAN can give a metal moments that are too large, or that the real one lacks, and can choose the wrong order."], "values": {"plasma_frequency_eV": 3.26, "rms_fermi_velocity_1e5_m_per_s": 2.61, "resistivity_times_mean_free_path_1e-16_ohm_m2": 13.2, "lowest_plasma_frequency_eV": 2.57, "highest_plasma_frequency_eV": 3.66, "resistivity_times_mean_free_path_along_best_axis_1e-16_ohm_m2": 10.7, "resistivity_times_mean_free_path_along_worst_axis_1e-16_ohm_m2": 21.5, "spin_polarisation_of_current_percent": 20}, "structure": {"cell": {"a": 9.405, "b": 4.426, "c": 5.544, "beta": 124.47}, "sites": [["Ti", "4i", 0.3044, 0, 0.6645], ["Ti", "4i", 0.3487, 0, 0.1945], ["Nb", "2a", 0, 0, 0], ["Fe", "2c", 0, 0, 0.5]], "relaxed_in": "r²SCAN", "starting_structure": "a calculated one from the Alexandria database"}, "ground_state": {"method": "r²SCAN", "program": "dft", "energy_above_hull_meV_per_atom": 81, "magnetic_order": "ferrimagnetic"}, "notes_on_the_results": {"notes": ["The plasma frequency is 3.66 eV at 3° from c, 3.46 along b and 2.57 at 3° from the normal to the bc plane, with a root mean square of 3.26.", "The resistivity times λ is 10.7 × 10⁻¹⁶ Ω m² at 4° from c, 11.5 along b and 21.5 at 4° from the normal to the bc plane, with a harmonic mean of 13.2.", "The mean plasma frequency is 2.53 eV for the majority spin and 2.06 eV for the minority spin, which add in squares. In these sums the two spins have 0.56 and 0.39 states per eV and atom, with root-mean-square velocities of 2.63 and 2.57 × 10⁵ m/s. With one relaxation time, the current's spin polarisation is 20%, in favour of the majority spin."]}, "run_times": {"this_property": ["r²SCAN single point with band energies, 6 runs (6 atoms, 972 k-points, spin-polarised): from 24 s (bands at 241 k-points) to 32 s (bands at 608 k-points) on 16 vCPUs (AMD EPYC), summing to 2.7 min.", "BoltzTraP2, band interpolation and Boltzmann transport, 3 runs (6 atoms, 13 bands): from 8 s (241 irreducible k-points) to 15 s (1,598 irreducible k-points) on 4 vCPUs (AMD EPYC), summing to 31 s.", "Together these used 46 vCPU-minutes."]}}